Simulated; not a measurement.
{"formula": "NiRh5Al6", "space_group": "Immm", "property": "relaxed structure and formation energy", "method": {"name": "r²SCAN", "program": "dft", "known_error": "On magnetic metals in our tests, it missed measured formation enthalpies by 0.08 eV per atom and volumes by 2% on average. Its competing phases and elements may have used any of our builds. Put on one zero, their energies agreed within 0.13 meV per atom in nine of ten, but about one magnetic run in fifty ended in another state."}, "notes": ["A learned potential took the relaxation's first steps, and DFT finished it. No distortion of lower symmetry was looked for, except any that an order of spins or orbitals brings, so the crystal may be unstable against one.", "The hull is built from a list of measured and predicted phases of these elements, in the same method. Most of those were relaxed by a learned potential and then loosely by DFT, which in a few left the potential's cell as it was.", "In our tests the cohesive energies of 22 transition metals missed by 0.4 eV per atom on average, and a compound carries its elements' errors in proportion.", "The states at the Fermi level are averaged over about 0.1 eV.", "A label such as Rh1 counts that element's sites, in the structure's order.", "The formation energy is relative to ferromagnetic fcc Ni, fcc Rh and fcc Al.", "Our list of phases has no other structure of this formula, so none was compared.", "r²SCAN can give a metal moments that are too large, or that the real one lacks, and can choose the wrong order."], "caution": "Some of these results are doubtful; see the notes after them.", "structure": {"cell": {"a": 4.206, "b": 5.885, "c": 12.629}, "sites": [["Ni", "2a", 0, 0, 0], ["Rh", "2d", 0.5, 0, 0.5], ["Rh", "4i", 0, 0, 0.3351], ["Rh", "4j", 0.5, 0, 0.1675], ["Al", "4h", 0, 0.2562, 0.5], ["Al", "8l", 0, 0.2469, 0.1649]], "relaxed_in": "r²SCAN", "before_relaxation": {"source": "a calculated one from the Alexandria database", "space_group": "Immm", "cell": {"a": 4.248, "b": 5.93, "c": 12.762}, "sites": [["Ni", "2a", 0, 0, 0], ["Rh", "2d", 0.5, 0, 0.5], ["Rh", "4i", 0, 0, 0.3352], ["Rh", "4j", 0.5, 0, 0.1673], ["Al", "4h", 0, 0.2561, 0.5], ["Al", "8l", 0, 0.2469, 0.1649]]}}, "values": {"formation_energy_eV_per_atom": -1.058, "energy_above_hull_meV_per_atom": 27, "cohesive_energy_eV_per_atom": 5.51, "band_gap_eV": 0.0, "states_at_fermi_level_per_eV_per_atom": 0.44, "unenhanced_sommerfeld_coefficient_mJ_per_K2_per_mol_of_atoms": 1.03, "density_g_per_cm3": 7.81, "volume_Å3_per_atom": 13.02, "magnetic_order": "ferromagnetic", "kind_of_order_is_decided_in_this_method": false, "net_moment_μB_per_formula_unit": 0.48, "dimensions_of_bonding": 3, "is_polar": false, "nearest_neighbours_Å": {"Ni–Al": 2.54, "Rh–Al": 2.56}, "neighbours": {"Ni": "8 Al (4 at 2.54 and 4 at 2.55 Å) and 6 Rh (2 at 2.94 and 4 at 2.98 Å)", "Rh1": "8 Al (4 at 2.56 and 4 at 2.59 Å), 2 Ni at 2.94 Å and 4 Rh at 2.96 Å", "Rh2": "8 Al (2 at 2.57, 4 at 2.58 and 2 at 2.59 Å) and 6 Rh (2 at 2.94, 2 at 2.96 and 2 at 2.98 Å)", "Rh3": "8 Al (6 at 2.56 and 2 at 2.59 Å), 4 Rh (2 at 2.94 and 2 at 2.98 Å) and 2 Ni at 2.98 Å", "Al1": "2 Ni at 2.55 Å, 6 Rh (2 at 2.56, 2 at 2.57 and 2 at 2.59 Å) and 6 Al (1 at 2.87, 4 at 2.96 and 1 at 3.02 Å)", "Al2": "1 Ni at 2.54 Å, 7 Rh (3 at 2.56, 2 at 2.58 and 2 at 2.59 Å) and 6 Al at 2.91 to 3.01 Å"}, "lowest_mixture_of_other_formulas": [{"formula": "RhAl", "space_group": "Pm-3m", "share_of_atoms": 0.833, "formation_energy_eV_per_atom": -1.167, "structure_is_from": "the Materials Project"}, {"formula": "NiAl", "space_group": "Pm-3m", "share_of_atoms": 0.167, "formation_energy_eV_per_atom": -0.676, "structure_is_from": "the Materials Project"}], "energy_above_that_mixture_meV_per_atom": 27}, "notes_on_the_results": {"notes": ["The relaxed crystal is itself among the listed phases, one from Alexandria.", "The magnetic order is undecided, since the states that were compared may fill their orbitals differently."]}, "run_times": {"relaxation_and_ground_state": ["The learned potential PET-OMat, first guess at the structure, which DFT may not use (12 atoms): 10 s on 4 vCPUs (AMD EPYC).", "r²SCAN single point, 6 runs (12 atoms): from 9 s (192 k-points, light settings) to 25 s (240 k-points, spin-polarised, light settings) on 4 vCPUs (AMD EPYC), summing to 1.8 min.", "r²SCAN single point, 8 runs (spin-polarised): from 10 s (12 atoms, 288 k-points, light settings) to 41 s (24 atoms, 288 k-points) on 16 vCPUs (AMD EPYC), summing to 2.7 min.", "r²SCAN relaxation (12 atoms, 243 k-points, spin-polarised, 5 steps): 14 s on 16 vCPUs (AMD EPYC).", "r²SCAN single point (24 atoms, 288 k-points, spin-polarised): 5.2 min on 32 vCPUs (AMD EPYC).", "r²SCAN single point with band energies (12 atoms, 560 k-points, bands at 235 k-points, spin-polarised): 33 s on 16 vCPUs (AMD EPYC).", "Together these used 3.9 vCPU-hours."]}}